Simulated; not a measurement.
{"formula": "NH4FeBP2O8(OH)", "space_group": "P2_1/c", "property": "band gap", "method": {"name": "HSE06, without phonons or spin–orbit coupling", "program": "dft", "known_error": "In our tests on 44 magnetic insulators of 3d metals, HSE06 missed the measured gap, mostly an edge of absorption, by 0.7 eV on average, and was usually too wide."}, "notes": ["Excitations within a partly filled d shell can absorb light far below this gap.", "Coordinates of k are in the reciprocal axes of the conventional cell.", "The remaining notes are on the crystal's structure and ground state.", "r²SCAN+U can choose the wrong magnetic order, or give one to a crystal that really has none."], "structure": {"cell": {"a": 9.47, "b": 8.265, "c": 9.764, "beta": 103.13}, "sites": [["N", "4e", 0.1747, 0.0932, 0.0686], ["H", "4e", 0.1088, 0.1874, 0.0266], ["H", "4e", 0.1389, 0.0463, 0.1532], ["H", "4e", 0.1738, 0.005, -0.006], ["H", "4e", 0.2776, 0.1353, 0.1068], ["H", "4e", 0.3963, 0.0836, 0.5019], ["Fe", "4e", 0.2111, 0.6563, 0.934], ["B", "4e", 0.3323, 0.0661, 0.6902], ["P", "4e", 0.0772, 0.5572, 0.2053], ["P", "4e", 0.4207, 0.7442, 0.7229], ["O", "4e", 0.0732, 0.514, 0.8047], ["O", "4e", 0.0865, 0.6623, 0.0789], ["O", "4e", 0.1165, 0.6479, 0.3461], ["O", "4e", 0.1873, 0.0867, 0.7162], ["O", "4e", 0.3123, 0.0519, 0.5357], ["O", "4e", 0.3501, 0.632, 0.8109], ["O", "4e", 0.3638, 0.7186, 0.5666], ["O", "4e", 0.407, 0.5757, 0.2642], ["O", "4e", 0.4117, 0.2146, 0.7384]], "relaxed_in": "r²SCAN+U (U = 2.5 eV on Fe)", "starting_structure": "a measured one from the Crystallography Open Database"}, "values": {"band_gap_eV": 4.17, "gap_type": "direct", "valence_top_at": "zone-boundary point k = (0, 0.5, 0)", "conduction_bottom_at": "zone-boundary point k = (0, 0.5, 0)", "least_direct_gap_eV": 4.17, "sizes_of_the_largest_moments_within_atomic_spheres_μB": {"Fe": 4.08}}, "ground_state": {"method": "r²SCAN+U", "program": "dft", "energy_above_hull_meV_per_atom": 0, "band_gap_eV": 3.04, "magnetic_order": "antiferromagnetic"}, "notes_on_the_results": {"notes": ["The conduction bands are as low at the zone-boundary point k = (0, 0, 0.5), to within 0.01 eV."]}, "run_times": {"this_property": ["HSE06 single point with band energies (76 atoms, 8 k-points, bands at 4 k-points, spin-polarised): 76 s on 32 vCPUs (AMD EPYC)."]}}